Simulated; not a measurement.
{"formula": "Co3OF5", "space_group": "P-1", "property": "electric field gradients and quadrupole couplings", "method": {"name": "r²SCAN+U (U = 2.3 eV on Co)", "program": "dft", "known_error": "In our tests on 74 crystals, none a known magnet or with a U, 83 quadrupole couplings lay typically 10% from the measured ones, but small ones can be far off, and in four salts with nearly degenerate d orbitals Fe's Mössbauer splittings were mostly 1.6 to 3 times too large."}, "notes": ["The gradients are for atoms at rest. Vzz is the tensor's principal value of largest size. A coupling is the size of eQVzz/h, for the isotope's tabulated quadrupole moment Q (Stone, IAEA, INDC(NDS)-0833, 2021). A site's number counts its element's sites in the structure's order.", "The gradients are those of the magnetic state, whose order, uneven filling of the orbitals or slight distortion can give a site a gradient or an asymmetry that the structure's symmetry forbids. Where it makes a site's atoms differ, the largest is given. An NQR line leaves out the hyperfine field of that order, which would split it.", "The remaining notes are on the crystal's structure and ground state.", "In our tests on five chlorides and bromides, the gap in r²SCAN with a U was up to 1.5 eV too narrow. We have tested no fluoride, whose gap may be several eV too narrow.", "r²SCAN+U can choose the wrong magnetic order, or give one to a crystal that really has none."], "caution": "The crystal's structure or ground state is in some doubt; see the notes after the results.", "structure": {"cell": {"a": 4.669, "b": 5.596, "c": 7.786, "alpha": 87.65, "beta": 88.68, "gamma": 88.23}, "sites": [["Co", "1a", 0, 0, 0], ["Co", "1e", 0.5, 0.5, 0], ["Co", "2i", 0.0124, 0.3242, 0.6639], ["Co", "2i", 0.4706, 0.8538, 0.6782], ["O", "2i", 0.2045, 0.0337, 0.7697], ["F", "2i", 0.1958, 0.6992, 0.103], ["F", "2i", 0.2098, 0.3617, 0.4268], ["F", "2i", 0.3016, 0.2036, 0.1066], ["F", "2i", 0.3077, 0.5388, 0.7621], ["F", "2i", 0.307, 0.8685, 0.4364]], "relaxed_in": "r²SCAN+U (U = 2.3 eV on Co)", "starting_structure": "a calculated one from the Materials Project"}, "values": {"sites": {"Co1": {"Vzz_1e21_V_per_m2": -10.6, "asymmetry": 0.56, "Vzz_axis": "at 46° to its shortest bond (to O)", "isotope": "59Co", "quadrupole_coupling_size_MHz": 108, "highest_NQR_line_MHz": 22.4}, "Co2": {"Vzz_1e21_V_per_m2": -9.6, "asymmetry": 0.39, "Vzz_axis": "at 88° to its shortest bond (to F)", "isotope": "59Co", "quadrupole_coupling_size_MHz": 97.5, "highest_NQR_line_MHz": 20.6}, "Co3": {"Vzz_1e21_V_per_m2": -9.48, "asymmetry": 0.68, "Vzz_axis": "at 44° to its shortest bond (to O)", "isotope": "59Co", "quadrupole_coupling_size_MHz": 96.3, "highest_NQR_line_MHz": 19.6}, "Co4": {"Vzz_1e21_V_per_m2": 7.03, "asymmetry": 0.2, "Vzz_axis": "towards a neighbouring O", "isotope": "59Co", "quadrupole_coupling_size_MHz": 71.4, "highest_NQR_line_MHz": 15.2}, "O": {"Vzz_1e21_V_per_m2": -3.36, "asymmetry": 0.51, "isotope": "17O", "quadrupole_coupling_size_MHz": 2.08, "highest_NQR_line_MHz": 0.596}, "F1": {"Vzz_1e21_V_per_m2": -6.88, "asymmetry": 0.53}, "F2": {"Vzz_1e21_V_per_m2": -8.05, "asymmetry": 0.66}, "F3": {"Vzz_1e21_V_per_m2": -7.81, "asymmetry": 0.49}, "F4": {"Vzz_1e21_V_per_m2": -7.82, "asymmetry": 0.57}, "F5": {"Vzz_1e21_V_per_m2": -8.05, "asymmetry": 0.32}}}, "ground_state": {"method": "r²SCAN+U", "program": "dft", "energy_above_hull_meV_per_atom": 49, "magnetic_order": "ferrimagnetic"}, "notes_on_the_results": {"notes": ["By Löwdin's projections, Co1's d orbitals hold 7.18 electrons, and dxy + dx²−y² − (dxz + dyz)/2 − dz² is −0.31, with z along the axis of Vzz; Co2's d orbitals hold 7.19 electrons, and dxy + dx²−y² − (dxz + dyz)/2 − dz² is −0.37, with z along the axis of Vzz; Co3's d orbitals hold 7.18 electrons, and dxy + dx²−y² − (dxz + dyz)/2 − dz² is −0.29, with z along the axis of Vzz. These counts move charge from anions to cations, so they compare only between sites with like neighbours, and to about 0.03 electron. A positive imbalance makes Vzz more positive, but uneven p orbitals, which aren't counted, often outweigh it.", "The remaining notes are on the crystal's structure and ground state.", "Another structure of this formula, one from the Materials Project in space group Pmn2_1, lies 6 meV per atom below the crystal.", "The electrons with a U may settle in several states, and this is the lowest that a search found in this cell."]}, "run_times": {"this_property": ["r²SCAN+U single point with electric field gradients (18 atoms, 192 k-points, spin-polarised): 61 s on 16 vCPUs (AMD EPYC).", "r²SCAN+U single point (18 atoms, 192 k-points, spin-polarised): 82 s on 16 vCPUs (AMD EPYC).", "Together these used 38 vCPU-minutes."]}}